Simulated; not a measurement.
{"material": "Au₅Sn with In on 1 of 4 Sn sites", "family": "alloyed compounds of solder joints and wire bonds", "design": {"compound": "Au5Sn", "pad_additive": "none", "pad_percent": 50, "solder_additive": "In", "solder_percent": 30}, "formula": "Au20Sn3In", "started_from": "a measured structure of the plain compound (Osada et al., Transactions of the Japan Institute of Metals, 1974; Crystallography Open Database 1510571)", "space_group_of_that_start": "R32", "method": "r²SCAN, at 0 K, with the cell and atoms relaxed and without spin–orbit coupling", "check_against_measurements": {"summary": "For plain compounds the change of volume passed its check against diffraction, where differences between two missed by 1.6 percentage points (root mean square, 106 crystals), or 2.1 for those of Fe and Co (19). So did an additive's effect on it in alloys without Fe or Co, missing by 0.8 in 10 series. The heat was compared with calorimetry on 52 crystals, and on 11 additions, whose effects it missed by 3.7 kJ for each mole of atoms, against a bar of 2.5, and the energy above rivals is unchecked.", "properties": {"change of volume": {"bar": "missed, with an error in an additive's effect of 1.01 percentage points in alloys with Fe or Co, the only ones that missed, against a bar of 1 and 1.7 for predicting no change", "least_change_taken_as_resolved": "2.2 percentage points"}, "heat of reaction": {"bar": "missed, with an error in a change of 11 kJ for each mole of atoms, against a bar of 8 and 27 for predicting no change", "least_change_taken_as_resolved": "11.1 kJ/mol of atoms"}}}, "warnings": "The compound is in the lowest of the ordered structures that were tried, which isn't always the one that is known, and it may form only when hot or under pressure. Most measured compounds of Cu, Ni, Fe and Co give out more heat than is calculated, so a positive heat needn't mean that one doesn't form. The rivals are the elements and a list of binary compounds, calculated in the same way, with no solid solutions or ternary compounds. Phonons aren't tested.", "volume_change_on_forming_from_the_solid_elements_percent": -4.38, "heat_of_formation_kJ_per_mole_of_atoms": -4.29, "energy_above_its_rivals_kJ_per_mole_of_atoms": 2.66, "rivals_lowest_mixture_by_shares_of_the_atoms": {"Au": 0.569, "Au10In3": 0.181, "AuSn": 0.25}, "largest_move_of_an_atom_on_relaxing_angstrom": 0.03, "largest_strain_of_the_cells_shape_percent": 0.6, "passes_the_test_of_stability": true, "test_of_stability": "On relaxing, no atom moves by over 0.6 Å and the cell's shape strains by at most 12%. The crystal also lies at most 5 kJ for each mole of atoms above its rivals, or, if the compound without additives already lies above its own rivals, at most 5 kJ more than that.", "volume_cubic_angstrom_per_atom": 18.316, "density_g_per_cm3": 16.66, "structure_before_relaxing": {"cell_angstrom": [[5.6809, -5.1566, 0.0], [5.6809, 5.1566, 0.0], [-4.6807, 0.0, 7.6068]], "symbols": ["Au", "Au", "Au", "Au", "Au", "In", "Au", "Au", "Au", "Au", "Au", "Sn", "Au", "Au", "Au", "Au", "Au", "Sn", "Au", "Au", "Au", "Au", "Au", "Sn"], "fractional_positions": [[0.24605, 0.74605, 0.8307], [0.25395, 0.75395, 0.1693], [0.91315, 0.58685, 0.5], [0.16843, 0.33158, 0.66315], [0.91842, 0.58158, 0.83685], [0.75, 0.25, 0.5], [0.74605, 0.24605, 0.8307], [0.75395, 0.25395, 0.1693], [0.41315, 0.08685, 0.5], [0.66842, 0.83158, 0.66315], [0.41843, 0.08158, 0.83685], [0.25, 0.75, 0.5], [0.99605, 0.99605, 0.3307], [0.00395, 0.00395, 0.6693], [0.66315, 0.83685, -0.0], [0.91842, 0.58158, 0.16315], [0.66842, 0.83158, 0.33685], [0.5, 0.5, 0.0], [0.49605, 0.49605, 0.3307], [0.50395, 0.50395, 0.6693], [0.16315, 0.33685, 0.0], [0.41843, 0.08158, 0.16315], [0.16842, 0.33157, 0.33685], [-0.0, 0.0, 0.0]]}, "structure_after_relaxing": {"cell_angstrom": [[5.6781, -5.0998, 0.0133], [5.6781, 5.0998, 0.0133], [-4.6595, -0.0, 7.5795]], "symbols": ["Au", "Au", "Au", "Au", "Au", "In", "Au", "Au", "Au", "Au", "Au", "Sn", "Au", "Au", "Au", "Au", "Au", "Sn", "Au", "Au", "Au", "Au", "Au", "Sn"], "fractional_positions": [[0.24561, 0.74671, 0.83012], [0.25329, 0.75439, 0.16988], [0.91447, 0.58395, 0.49985], [0.166, 0.3314, 0.66288], [0.9178, 0.57919, 0.83345], [0.74965, 0.25035, 0.5], [0.74555, 0.24495, 0.82883], [0.75505, 0.25445, 0.17117], [0.41605, 0.08553, 0.50015], [0.66756, 0.83123, 0.66454], [0.41778, 0.08407, 0.83683], [0.24877, 0.75123, 0.5], [0.99398, 0.99714, 0.33124], [0.00286, 0.00602, 0.66876], [0.66423, 0.83469, -0.00155], [0.91593, 0.58222, 0.16317], [0.6686, 0.834, 0.33712], [0.49922, 0.50078, -0.0], [0.49789, 0.49506, 0.33177], [0.50494, 0.50211, 0.66823], [0.16531, 0.33577, 0.00155], [0.42081, 0.0822, 0.16655], [0.16877, 0.33244, 0.33546], [-0.00012, 0.00012, -0.0]]}, "additives_sites": "One ordered arrangement, the lowest that the learned potential PET-MAD found on relaxing candidates. It also gave the starting volume.", "unused_percentage": "Where the design's additive is \"none\", nothing is added, and the percentage beside it has no effect.", "run_times": ["search of arrangements with the learned potential PET-MAD (24 atoms): 12 s on 16 vCPUs (Intel Xeon).", "r²SCAN relaxation of the cell, 2 runs (24 atoms): 598 to 945 s each on 16 vCPUs (AMD EPYC, Intel Xeon).", "r²SCAN bands in the DFT code (24 atoms): 125 s on 16 vCPUs (AMD EPYC)."]}